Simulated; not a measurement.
{"formula": "Sr3Au2Ga9", "space_group": "Immm", "property": "Bader charges", "method": {"name": "r²SCAN, with Bader's analysis of the density", "program": "our DFT code", "known_error": "In our tests on over 100 crystals, our DFT code's and VASP's mean charges of an element differed by 0.01 e in the median, and by about 0.3 e at most, in perchlorates, where our DFT code's match a calculation with all the electrons."}, "notes": ["Sites are numbered by element in the order of the structure's list, and are given only where an element's atoms differ by 0.05 e or more.", "A Bader charge is not an oxidation state: in a salt it's usually smaller, and in an alloy it also counts how the atoms share the space.", "Our own script averages the atoms' charges, and gives any maximum of the density on a bond between two like atoms of a non-metal or metalloid to those atoms.", "Electrons between the atoms, as in an electride, count as an atom's unless the density has a maximum there.", "The values leave out spin–orbit coupling."], "structure": {"cell": {"a": 4.433, "b": 10.042, "c": 13.071}, "sites": [["Sr", "2a", 0, 0, 0], ["Sr", "4i", 0, 0, 0.3135], ["Au", "4h", 0, 0.2203, 0.5], ["Ga", "2d", 0.5, 0, 0.5], ["Ga", "8l", 0, 0.2749, 0.1402], ["Ga", "8l", 0, 0.3693, 0.3339]], "relaxed_in": "r²SCAN", "starting_structure": "a calculated one from the Alexandria database"}, "values": {"mean_charges_e": {"Sr": 1.34, "Au": -0.96, "Ga": -0.23}, "charges_of_unlike_sites_e": {"Ga1": -0.17, "Ga2": -0.17, "Ga3": -0.31}, "mean_basin_volumes_Å3": {"Sr": 18.2, "Au": 25.7, "Ga": 20.5}}, "ground_state": {"method": "r²SCAN", "program": "our DFT code", "energy_above_hull_meV_per_atom": 92, "magnetic_order": "none"}, "run_times": {"this_property": ["Our DFT code, r²SCAN single point with Bader charges (14 atoms, 324 k-points): 26 s on 16 vCPUs (Intel Xeon)."]}}